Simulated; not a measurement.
{"formula": "GaAlTe3", "space_group": "Cc", "property": "point defect", "of": {"defect": "interstitial H"}, "method": {"name": "HSE06 supercell at one k-point, with the atoms held where r²SCAN+rVV10 left them after a search in PBEsol, and corrected for its size", "program": "VASP 6.6.1, with our DFT code for the band gap and the permittivities, and pydefect 0.10.1 for the correction", "known_error": "Hydrogen's levels were 0.09 eV from measured ones on average in eight semiconductors."}, "notes": ["Charges from +1 to −3 were calculated, in a supercell of 50 atoms whose images lie 11.7 Å apart. There, at one mean-value k-point, away from Γ, VASP relaxed 18 defect structures with PBEsol, and then, with r²SCAN+rVV10, the best at each charge that the defect held. A relaxation stops, often at its first step in the second functional, once it is predicted to gain under 4 meV more in the first or 8 meV in the second, and that gain is counted. One that runs out of steps may have up to 50 meV left. The size correction (after Kumagai and Oba) uses a static permittivity of 10.7 to 13.4 by axis.", "Only its likeliest places were calculated, so a lower one may have been missed. Only the nearest neighbours are listed, so longer bonds may be left out.", "The remaining notes are on the crystal's structure and ground state.", "Without spin–orbit coupling, a narrow gap in r²SCAN+rVV10 of a compound of Sb, Te, Hg or Tl can be too wide as well as too narrow.", "With spin–orbit coupling a gap in r²SCAN+rVV10 is usually too narrow, so it needn't be nearer the real one than the gap without."], "caution": "Some of these results are doubtful; see the notes after them.", "structure": {"cell": {"a": 7.243, "b": 12.686, "c": 7.218, "beta": 108.55}, "sites": [["Ga", "4a", 0, 0.2505, 0], ["Al", "4a", 0.0284, 0.0866, 0.5042], ["Te", "4a", 0.3623, 0.4225, 0.6183], ["Te", "4a", 0.3894, 0.2375, 0.1119], ["Te", "4a", 0.3994, 0.083, 0.6456]], "relaxed_in": "r²SCAN+rVV10", "starting_structure": "a calculated one, made by putting other elements into a structure from the Materials Project or the Crystallography Open Database and relaxing it with the learned potential PET-OMat"}, "values": {"host_band_gap_eV": 1.4, "stable_charges": [1, -1], "transition_levels": [{"charges": "+1/-1", "above_valence_band_eV": 0.79, "below_conduction_band_eV": 0.61}]}, "ground_state": {"method": "r²SCAN+rVV10", "program": "our DFT code", "energy_above_hull_meV_per_atom": 2, "magnetic_order": "none"}, "notes_on_the_results": {"notes": ["VASP then ran HSE06 on three of the defect's structures and on the perfect cell, with the atoms held. Those are the states that were stable in r²SCAN or might become so, and the hybrid hasn't tested any other charge. The valence-band top is the perfect cell's highest level, moved by r²SCAN's step from its k-point to the true top, and the gap of 1.4 eV is HSE06's by our DFT code. These values leave out spin–orbit coupling, which narrows the ground state's gap by 0.15 eV.", "As the Fermi level rises through the gap, the defect's charge goes from +1 to −1. (+1/−1) lies 0.79 eV above the valence-band top and 0.61 eV below the conduction-band bottom. It takes more than one electron at once (negative U), and there the charge 0 lies 0.58 eV higher by a hydrogen-like estimate.", "Counting from the valence-band top, the study from r²SCAN+rVV10's energies, in the same gap, has (+1/−1) at 0.71 eV.", "At a charge of +1, it has 1 Te at 1.75 Å. At a charge of −1, it has 2 Al at 1.72 to 1.79 Å, and 2 Al atoms have moved 0.5 to 0.7 Å towards it.", "At a charge of −3 at least one starting structure didn't settle, or rearranged the whole cell, and is left out."]}, "run_times": {"this_property": ["Our DFT code, r²SCAN single point, 2 runs (10 atoms): 13 s (36 k-points) and 28 s (5×5×5 k-mesh) on 4 vCPUs.", "Our DFT code, r²SCAN single point with band energies (10 atoms, 36 k-points, bands at 79 k-points): 13 s on 16 vCPUs (AMD EPYC).", "Our DFT code, r²SCAN single point with band energies, 3 runs (10 atoms, 36 k-points): from 18 s (bands at 10 k-points) to 29 s (bands at 45 k-points) on 4 vCPUs (AMD EPYC), summing to 69 s.", "Our DFT code, HSE06 single point with band energies (10 atoms, 60 k-points, bands at 4 k-points): 3.8 min on 16 vCPUs (Intel Xeon).", "Our DFT code, r²SCAN single point with band energies (10 atoms, 4×4×4 k-mesh, bands at 4 k-points): 19 s on 4 vCPUs (Intel Xeon).", "Our DFT code, r²SCAN DFPT Γ-point phonons, permittivity and Born charges with their ground state (10 atoms, 80 k-points, 7×7×7 k-mesh for the density and further k-points of its own for the field's response): 6.0 min on 16 vCPUs (Intel Xeon).", "pydefect, finite-size charge corrections, 22 runs: 1 to 3 s each on 4 vCPUs, summing to 44 s.", "Its runs, timed or not, include those on the perfect crystal, and the semilocal search for the defect's structures."]}}